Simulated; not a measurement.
{"series": "Core levels after adsorption of IMe on metals with adsorbed O", "what_changes": "the metal, with its usual cover of O", "about": "These values are gathered from the members' own records, and the series may have further members that aren't given here. A pair of members is compared in the methods that have both. The methods disagree on it if two put it in opposite orders, each by more than any stated margin, and it's otherwise too close to tell if one is within that margin. Signs are counted likewise. A percentage is null where the mean size is within the margin. Agreement between methods doesn't show that they're right.", "quantities": [{"quantity": "C 1s binding energy from the Fermi level, in eV", "methods_and_checks": ["Plane-wave PAW DFT in VASP 6.6.1, as the difference of total energies with and without a core hole, corrected on a surface for the hole's periodic images. Each functional takes the same structure, which r²SCAN+rVV10 in our DFT code relaxed, mostly from a learned potential's proposal. Each element's binding energies are tied to one measured line, so the functionals' agreement on their size shows little, and it's their changes between members that test them. The runs have a frozen core, and on our test molecules r²SCAN's 2p shifts of Al, Si, P and S were on average 6 to 7% larger than all-electron PySCF's, by up to 0.6 eV, and some metals' were off by as large a share or more. A small shift whose initial- and final-state parts nearly cancel can be off by a larger one. A member with unlike atoms of an element gives the sort that its note names. Unless the quantity names an element, that atom can be of another element from one member to the next, as the one that binds comes first. Outside metals each face has its own zero, its vacuum level, so a change of binding energy between faces includes that of their potentials, and spectra wouldn't show it as it stands. Members can differ in their site and coverage, and their own records have the known errors."], "members": [{"member": "Mo(110), with half a layer of O in threefold hollows (2×1)", "note": "1s of C in IMe, bonded to 2 N, and to Mo of the surface; its sort is unchecked against measurements", "r²SCAN": 285.6, "RPBE": 285.54, "PBEsol": 285.71}, {"member": "Ru(0001), with a quarter layer of O in hcp hollows (2×2)", "note": "1s of C in IMe, bonded to 2 N, and to O of the surface; its own record has a doubt; its sort is unchecked against measurements", "r²SCAN": 287.8, "RPBE": 287.66, "PBEsol": 287.81}], "agreement": {"margin": 0.1, "all methods": {"on_each_member's_sign": {"agree": 2, "disagree": 0}, "on_each_pair's_order": {"agree": 1, "disagree": 0}}, "RPBE against r²SCAN": {"on_each_member's_sign": {"agree": 2, "disagree": 0}, "on_each_pair's_order": {"agree": 1, "disagree": 0}, "mean_difference": -0.1, "mean_absolute_difference_as_percent_of_the_mean_size": 0.0, "mean_absolute_difference_in_changes_between_members_as_percent_of_their_mean_size": 3.6}, "PBEsol against r²SCAN": {"on_each_member's_sign": {"agree": 2, "disagree": 0}, "on_each_pair's_order": {"agree": 1, "disagree": 0}, "mean_difference": 0.06, "mean_absolute_difference_as_percent_of_the_mean_size": 0.0, "mean_absolute_difference_in_changes_between_members_as_percent_of_their_mean_size": 4.5}}}, {"quantity": "shift from free IMe's C bonded to 2 N, in eV", "methods_and_checks": ["Plane-wave PAW DFT in VASP 6.6.1, as the difference of total energies with and without a core hole, corrected on a surface for the hole's periodic images. Each functional takes the same structure, which r²SCAN+rVV10 in our DFT code relaxed, mostly from a learned potential's proposal. Each element's binding energies are tied to one measured line, so the functionals' agreement on their size shows little, and it's their changes between members that test them. The runs have a frozen core, and on our test molecules r²SCAN's 2p shifts of Al, Si, P and S were on average 6 to 7% larger than all-electron PySCF's, by up to 0.6 eV, and some metals' were off by as large a share or more. A small shift whose initial- and final-state parts nearly cancel can be off by a larger one. A member with unlike atoms of an element gives the sort that its note names. Unless the quantity names an element, that atom can be of another element from one member to the next, as the one that binds comes first. Outside metals each face has its own zero, its vacuum level, so a change of binding energy between faces includes that of their potentials, and spectra wouldn't show it as it stands. Members can differ in their site and coverage, and their own records have the known errors."], "members": [{"member": "Mo(110), with half a layer of O in threefold hollows (2×1)", "note": "1s of C in IMe, bonded to 2 N, and to Mo of the surface; counted from free IMe's C bonded to 2 N; its sort is unchecked against measurements", "r²SCAN": 0.65, "RPBE": 0.49, "PBEsol": 0.68}, {"member": "Ru(0001), with a quarter layer of O in hcp hollows (2×2)", "note": "1s of C in IMe, bonded to 2 N, and to O of the surface; counted from free IMe's C bonded to 2 N; its own record has a doubt; its sort is unchecked against measurements", "r²SCAN": 2.96, "RPBE": 2.73, "PBEsol": 2.92}], "agreement": {"margin": 0.1, "all methods": {"on_each_member's_sign": {"agree": 2, "disagree": 0}, "on_each_pair's_order": {"agree": 1, "disagree": 0}}, "RPBE against r²SCAN": {"on_each_member's_sign": {"agree": 2, "disagree": 0}, "on_each_pair's_order": {"agree": 1, "disagree": 0}, "mean_difference": -0.195, "mean_absolute_difference_as_percent_of_the_mean_size": 10.8, "mean_absolute_difference_in_changes_between_members_as_percent_of_their_mean_size": 3.0}, "PBEsol against r²SCAN": {"on_each_member's_sign": {"agree": 2, "disagree": 0}, "on_each_pair's_order": {"agree": 1, "disagree": 0}, "mean_difference": -0.005, "mean_absolute_difference_as_percent_of_the_mean_size": 1.9, "mean_absolute_difference_in_changes_between_members_as_percent_of_their_mean_size": 3.0}}}, {"quantity": "N 1s binding energy from the Fermi level, in eV", "methods_and_checks": ["Plane-wave PAW DFT in VASP 6.6.1, as the difference of total energies with and without a core hole, corrected on a surface for the hole's periodic images. Each functional takes the same structure, which r²SCAN+rVV10 in our DFT code relaxed, mostly from a learned potential's proposal. Each element's binding energies are tied to one measured line, so the functionals' agreement on their size shows little, and it's their changes between members that test them. The runs have a frozen core, and on our test molecules r²SCAN's 2p shifts of Al, Si, P and S were on average 6 to 7% larger than all-electron PySCF's, by up to 0.6 eV, and some metals' were off by as large a share or more. A small shift whose initial- and final-state parts nearly cancel can be off by a larger one. A member with unlike atoms of an element gives the sort that its note names. Unless the quantity names an element, that atom can be of another element from one member to the next, as the one that binds comes first. Outside metals each face has its own zero, its vacuum level, so a change of binding energy between faces includes that of their potentials, and spectra wouldn't show it as it stands. Members can differ in their site and coverage, and their own records have the known errors."], "members": [{"member": "Mo(110), with half a layer of O in threefold hollows (2×1)", "note": "1s of N in IMe, bonded to 3 C; its sort is unchecked against measurements", "r²SCAN": 400.7, "RPBE": 400.65, "PBEsol": 400.75}, {"member": "Ru(0001), with a quarter layer of O in hcp hollows (2×2)", "note": "1s of N in IMe, bonded to 3 C, and to Ru of the surface; its own record has a doubt; its sort is unchecked against measurements", "r²SCAN": 400.52, "RPBE": 400.52, "PBEsol": 400.64}], "agreement": {"margin": 0.1, "all methods": {"on_each_member's_sign": {"agree": 2, "disagree": 0}, "on_each_pair's_order": {"agree": 1, "disagree": 0}}, "RPBE against r²SCAN": {"on_each_member's_sign": {"agree": 2, "disagree": 0}, "on_each_pair's_order": {"agree": 1, "disagree": 0}, "mean_difference": -0.025, "mean_absolute_difference_as_percent_of_the_mean_size": 0.0, "mean_absolute_difference_in_changes_between_members_as_percent_of_their_mean_size": 27.8}, "PBEsol against r²SCAN": {"on_each_member's_sign": {"agree": 2, "disagree": 0}, "on_each_pair's_order": {"agree": 1, "disagree": 0}, "mean_difference": 0.085, "mean_absolute_difference_as_percent_of_the_mean_size": 0.0, "mean_absolute_difference_in_changes_between_members_as_percent_of_their_mean_size": 38.9}}}, {"quantity": "shift from free IMe's N bonded to 3 C, in eV", "methods_and_checks": ["Plane-wave PAW DFT in VASP 6.6.1, as the difference of total energies with and without a core hole, corrected on a surface for the hole's periodic images. Each functional takes the same structure, which r²SCAN+rVV10 in our DFT code relaxed, mostly from a learned potential's proposal. Each element's binding energies are tied to one measured line, so the functionals' agreement on their size shows little, and it's their changes between members that test them. The runs have a frozen core, and on our test molecules r²SCAN's 2p shifts of Al, Si, P and S were on average 6 to 7% larger than all-electron PySCF's, by up to 0.6 eV, and some metals' were off by as large a share or more. A small shift whose initial- and final-state parts nearly cancel can be off by a larger one. A member with unlike atoms of an element gives the sort that its note names. Unless the quantity names an element, that atom can be of another element from one member to the next, as the one that binds comes first. Outside metals each face has its own zero, its vacuum level, so a change of binding energy between faces includes that of their potentials, and spectra wouldn't show it as it stands. Members can differ in their site and coverage, and their own records have the known errors."], "members": [{"member": "Mo(110), with half a layer of O in threefold hollows (2×1)", "note": "1s of N in IMe, bonded to 3 C; counted from free IMe's N bonded to 3 C; its sort is unchecked against measurements", "r²SCAN": -0.01, "RPBE": -0.18, "PBEsol": -0.06}, {"member": "Ru(0001), with a quarter layer of O in hcp hollows (2×2)", "note": "1s of N in IMe, bonded to 3 C, and to Ru of the surface; counted from free IMe's N bonded to 3 C; its own record has a doubt; its sort is unchecked against measurements", "r²SCAN": -0.07, "RPBE": -0.19, "PBEsol": -0.02}], "agreement": {"margin": 0.1, "all methods": {"on_each_member's_sign": {"agree": 0, "disagree": 0, "too_close_to_tell": 2}, "on_each_pair's_order": {"agree": 0, "disagree": 0, "too_close_to_tell": 1}}, "RPBE against r²SCAN": {"on_each_member's_sign": {"agree": 0, "disagree": 0, "too_close_to_tell": 2}, "on_each_pair's_order": {"agree": 0, "disagree": 0, "too_close_to_tell": 1}, "mean_difference": -0.145, "mean_absolute_difference_as_percent_of_the_mean_size": null, "mean_absolute_difference_in_changes_between_members_as_percent_of_their_mean_size": null}, "PBEsol against r²SCAN": {"on_each_member's_sign": {"agree": 0, "disagree": 0, "too_close_to_tell": 2}, "on_each_pair's_order": {"agree": 0, "disagree": 0, "too_close_to_tell": 1}, "mean_difference": 0.0, "mean_absolute_difference_as_percent_of_the_mean_size": null, "mean_absolute_difference_in_changes_between_members_as_percent_of_their_mean_size": null}}}, {"quantity": "shift from free IMe's C bonded to 3 H and N, in eV", "methods_and_checks": ["Plane-wave PAW DFT in VASP 6.6.1, as the difference of total energies with and without a core hole, corrected on a surface for the hole's periodic images. Each functional takes the same structure, which r²SCAN+rVV10 in our DFT code relaxed, mostly from a learned potential's proposal. Each element's binding energies are tied to one measured line, so the functionals' agreement on their size shows little, and it's their changes between members that test them. The runs have a frozen core, and on our test molecules r²SCAN's 2p shifts of Al, Si, P and S were on average 6 to 7% larger than all-electron PySCF's, by up to 0.6 eV, and some metals' were off by as large a share or more. A small shift whose initial- and final-state parts nearly cancel can be off by a larger one. A member with unlike atoms of an element gives the sort that its note names. Unless the quantity names an element, that atom can be of another element from one member to the next, as the one that binds comes first. Outside metals each face has its own zero, its vacuum level, so a change of binding energy between faces includes that of their potentials, and spectra wouldn't show it as it stands. Members can differ in their site and coverage, and their own records have the known errors."], "members": [{"member": "Mo(110), with half a layer of O in threefold hollows (2×1)", "note": "1s of C in IMe, bonded to 3 H and N; counted from free IMe's C bonded to 3 H and N; its sort is unchecked against measurements", "r²SCAN": -0.47, "RPBE": -0.61, "PBEsol": -0.51}, {"member": "Ru(0001), with a quarter layer of O in hcp hollows (2×2)", "note": "1s of C in IMe, bonded to 3 H and N; counted from free IMe's C bonded to 3 H and N; its own record has a doubt; its sort is unchecked against measurements", "r²SCAN": -0.32, "RPBE": -0.47, "PBEsol": -0.33}], "agreement": {"margin": 0.1, "all methods": {"on_each_member's_sign": {"agree": 2, "disagree": 0}, "on_each_pair's_order": {"agree": 1, "disagree": 0}}, "RPBE against r²SCAN": {"on_each_member's_sign": {"agree": 2, "disagree": 0}, "on_each_pair's_order": {"agree": 1, "disagree": 0}, "mean_difference": -0.145, "mean_absolute_difference_as_percent_of_the_mean_size": 36.7, "mean_absolute_difference_in_changes_between_members_as_percent_of_their_mean_size": 6.7}, "PBEsol against r²SCAN": {"on_each_member's_sign": {"agree": 2, "disagree": 0}, "on_each_pair's_order": {"agree": 1, "disagree": 0}, "mean_difference": -0.025, "mean_absolute_difference_as_percent_of_the_mean_size": 6.3, "mean_absolute_difference_in_changes_between_members_as_percent_of_their_mean_size": 20.0}}}, {"quantity": "shift from free IMe's C bonded to H, C and N, in eV", "methods_and_checks": ["Plane-wave PAW DFT in VASP 6.6.1, as the difference of total energies with and without a core hole, corrected on a surface for the hole's periodic images. Each functional takes the same structure, which r²SCAN+rVV10 in our DFT code relaxed, mostly from a learned potential's proposal. Each element's binding energies are tied to one measured line, so the functionals' agreement on their size shows little, and it's their changes between members that test them. The runs have a frozen core, and on our test molecules r²SCAN's 2p shifts of Al, Si, P and S were on average 6 to 7% larger than all-electron PySCF's, by up to 0.6 eV, and some metals' were off by as large a share or more. A small shift whose initial- and final-state parts nearly cancel can be off by a larger one. A member with unlike atoms of an element gives the sort that its note names. Unless the quantity names an element, that atom can be of another element from one member to the next, as the one that binds comes first. Outside metals each face has its own zero, its vacuum level, so a change of binding energy between faces includes that of their potentials, and spectra wouldn't show it as it stands. Members can differ in their site and coverage, and their own records have the known errors."], "members": [{"member": "Mo(110), with half a layer of O in threefold hollows (2×1)", "note": "1s of C in IMe, bonded to H, C and N; counted from free IMe's C bonded to H, C and N; its sort is unchecked against measurements", "r²SCAN": 0.03, "RPBE": -0.13, "PBEsol": -0.01}, {"member": "Ru(0001), with a quarter layer of O in hcp hollows (2×2)", "note": "1s of C in IMe, bonded to H, C and N, and to Ru of the surface; counted from free IMe's C bonded to H, C and N; its own record has a doubt; its sort is unchecked against measurements", "r²SCAN": -0.21, "RPBE": -0.3, "PBEsol": -0.1}], "agreement": {"margin": 0.1, "all methods": {"on_each_member's_sign": {"agree": 0, "disagree": 0, "too_close_to_tell": 2}, "on_each_pair's_order": {"agree": 0, "disagree": 0, "too_close_to_tell": 1}}, "RPBE against r²SCAN": {"on_each_member's_sign": {"agree": 1, "disagree": 0, "too_close_to_tell": 1}, "on_each_pair's_order": {"agree": 1, "disagree": 0}, "mean_difference": -0.125, "mean_absolute_difference_as_percent_of_the_mean_size": 104.2, "mean_absolute_difference_in_changes_between_members_as_percent_of_their_mean_size": 29.2}, "PBEsol against r²SCAN": {"on_each_member's_sign": {"agree": 0, "disagree": 0, "too_close_to_tell": 2}, "on_each_pair's_order": {"agree": 0, "disagree": 0, "too_close_to_tell": 1}, "mean_difference": 0.035, "mean_absolute_difference_as_percent_of_the_mean_size": 62.5, "mean_absolute_difference_in_changes_between_members_as_percent_of_their_mean_size": 62.5}}}, {"quantity": "shift from the substrate's own line, of a surface atom that the species has changed, in eV", "methods_and_checks": ["Plane-wave PAW DFT in VASP 6.6.1, as the difference of total energies with and without a core hole, corrected on a surface for the hole's periodic images. Each functional takes the same structure, which r²SCAN+rVV10 in our DFT code relaxed, mostly from a learned potential's proposal. Each element's binding energies are tied to one measured line, so the functionals' agreement on their size shows little, and it's their changes between members that test them. The runs have a frozen core, and on our test molecules r²SCAN's 2p shifts of Al, Si, P and S were on average 6 to 7% larger than all-electron PySCF's, by up to 0.6 eV, and some metals' were off by as large a share or more. A small shift whose initial- and final-state parts nearly cancel can be off by a larger one. A member with unlike atoms of an element gives the sort that its note names. Unless the quantity names an element, that atom can be of another element from one member to the next, as the one that binds comes first. Outside metals each face has its own zero, its vacuum level, so a change of binding energy between faces includes that of their potentials, and spectra wouldn't show it as it stands. Members can differ in their site and coverage, and their own records have the known errors."], "members": [{"member": "Mo(110), with half a layer of O in threefold hollows (2×1)", "note": "3d5/2 of surface Mo bonded to O and 10 Mo, and to C of the species; its sort is unchecked against measurements", "r²SCAN": 0.21, "RPBE": 0.16, "PBEsol": 0.16}, {"member": "Ru(0001), with a quarter layer of O in hcp hollows (2×2)", "note": "3d5/2 of surface Ru bonded to 9 Ru, and to N of the species; its own record has a doubt; its sort is unchecked against measurements", "r²SCAN": -0.03, "RPBE": -0.03, "PBEsol": -0.02}], "agreement": {"margin": 0.1, "all methods": {"on_each_member's_sign": {"agree": 1, "disagree": 0, "too_close_to_tell": 1}, "on_each_pair's_order": {"agree": 1, "disagree": 0}}, "RPBE against r²SCAN": {"on_each_member's_sign": {"agree": 1, "disagree": 0, "too_close_to_tell": 1}, "on_each_pair's_order": {"agree": 1, "disagree": 0}, "mean_difference": -0.025, "mean_absolute_difference_as_percent_of_the_mean_size": 20.8, "mean_absolute_difference_in_changes_between_members_as_percent_of_their_mean_size": 20.8}, "PBEsol against r²SCAN": {"on_each_member's_sign": {"agree": 1, "disagree": 0, "too_close_to_tell": 1}, "on_each_pair's_order": {"agree": 1, "disagree": 0}, "mean_difference": -0.02, "mean_absolute_difference_as_percent_of_the_mean_size": 25.0, "mean_absolute_difference_in_changes_between_members_as_percent_of_their_mean_size": 25.0}}}]}